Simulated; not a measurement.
{"formula": "LaRhCN", "space_group": "P4/nmm", "property": "Bader charges", "method": {"name": "r²SCAN, with Bader's analysis of the density", "program": "our DFT code", "known_error": "In our tests on over 100 crystals, our DFT code's and VASP's mean charges of an element differed by 0.01 e in the median, and by about 0.3 e at most, in perchlorates, where our DFT code's match a calculation with all the electrons."}, "notes": ["A Bader charge is not an oxidation state: in a salt it's usually smaller, and in an alloy it also counts how the atoms share the space.", "Our own script averages the atoms' charges, and gives any maximum of the density on a bond between two like atoms of a non-metal or metalloid to those atoms.", "Electrons between the atoms, as in an electride, count as an atom's unless the density has a maximum there."], "values": {"mean_charges_e": {"La": 1.67, "Rh": -0.03, "C": -0.01, "N": -1.63}, "mean_basin_volumes_Å3": {"La": 19.2, "Rh": 14.7, "C": 7.4, "N": 13.2}}, "structure": {"origin_choice": 2, "cell": {"a": 3.791, "c": 7.575}, "sites": [["La", "2c", 0.25, 0.25, 0.3249], ["Rh", "2a", 0.75, 0.25, 0], ["C", "2c", 0.25, 0.25, 0.8433], ["N", "2c", 0.25, 0.25, 0.663]], "relaxed_in": "r²SCAN", "starting_structure": "a calculated one from the Alexandria database"}, "ground_state": {"method": "r²SCAN", "program": "our DFT code", "energy_above_hull_meV_per_atom": 63, "magnetic_order": "none"}, "run_times": {"this_property": ["Our DFT code, r²SCAN single point with Bader charges (8 atoms, 810 k-points): 30 s on 4 vCPUs (Intel Xeon)."]}}